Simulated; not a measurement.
{"formula": "KTi3F9", "space_group": "C2", "property": "band gap", "method": {"name": "HSE06, without phonons or spin–orbit coupling", "program": "dft", "known_error": "In our tests HSE06 and r²SCAN disagreed on which magnets are half-metals, as on Co₂MnSi and Co₂FeSi, and we have no test of one spin's gap against measurement."}, "notes": ["HSE06 exaggerates a metal's splitting of the spins, and can make a half-metal of one that really has no such gap, or no moments.", "The calculation keeps the crystal's symmetry, so it could miss a gap that needs orbitals or charges to order, or atoms to pair.", "The remaining notes are on the crystal's structure and ground state.", "r²SCAN+U can choose the wrong magnetic order, or give one to a crystal that really has none.", "A U can give moments to a compound with one d electron that really has none, as it does the metal SrVO₃, and VO₂, whose ions really pair.", "With a U, an order of the d orbitals can distort a crystal far more than it really does."], "caution": "The crystal's structure or ground state is in some doubt; see the notes after the results.", "values": {"band_gap_eV": 0.0, "gap_of_one_spin_eV": 9.04, "sizes_of_the_largest_moments_within_atomic_spheres_μB": {"Ti": 0.99}}, "structure": {"cell": {"a": 7.68, "b": 13.288, "c": 3.96, "beta": 91.91}, "sites": [["K", "2a", 0, 0, 0], ["Ti", "2b", 0, 0.4485, 0.5], ["Ti", "4c", 0.2489, 0.6992, 0.4959], ["F", "2a", 0, 0.4521, 0], ["F", "2b", 0, 0.1485, 0.5], ["F", "2b", 0, 0.7429, 0.5], ["F", "4c", 0.1987, 0.3472, 0.5186], ["F", "4c", 0.2062, 0.5481, 0.5076], ["F", "4c", 0.2439, 0.1942, 0.0033]], "relaxed_in": "r²SCAN+U (U = 1.4 eV on Ti)", "starting_structure": "a calculated one from the Alexandria database"}, "ground_state": {"method": "r²SCAN+U", "program": "dft", "energy_above_hull_meV_per_atom": 41, "band_gap_eV": 0.0, "magnetic_order": "ferromagnetic", "kind_of_order_is_decided_in_this_method": false}, "notes_on_the_results": {"notes": ["It is a half-metal in HSE06: the minority spin has a gap of 9.04 eV, with the Fermi level about 7.5 eV above the gap's lower edge.", "In r²SCAN+U it is a half-metal too.", "The remaining notes are on the crystal's structure and ground state.", "The crystal's relaxation began in space group P6/mmm with 13 atoms in the primitive cell, and didn't keep that symmetry.", "The magnetic order is undecided, since the lowest states are too close to rank with confidence.", "The ground state's Fermi level lies about 0.6 eV above a gap of about 0.4 eV, with 1 electron between them for every 13 atoms.", "The crystal comes out as a metal with its U, which suits insulators: a U favours moments, and an order of charges or orbitals that would open a gap can be missed."]}, "run_times": {"this_property": ["HSE06 single point with band energies, 2 runs (13 atoms, 72 k-points, bands at 5 k-points, spin-polarised): 2.1 to 2.6 min each on 16 vCPUs (Intel Xeon).", "PBEsol+U single point, 2 runs (13 atoms, 16 k-points, spin-polarised): 10 to 16 s each on 4 vCPUs (Intel Xeon).", "PBEsol+U search for the lowest filling of the orbitals (13 atoms, 16 k-points, spin-polarised, light settings): 2.1 min on 4 vCPUs (Intel Xeon).", "Together these used 86 vCPU-minutes."]}}